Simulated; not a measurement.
{"series": "Capture at the (-2/-3) level of defects on a site of Ti in rutile TiO₂", "what_changes": "the atom that is put in", "about": "These values are gathered from the members' own records, and the series may have further members that aren't given here. A pair of members is compared in the methods that have both. The methods disagree on it if two put it in opposite orders, each by more than any stated margin, and it's otherwise too close to tell if one is within that margin. Signs are counted likewise. A percentage is null where the mean size is within the margin. Agreement between methods doesn't show that they're right.", "quantities": [{"quantity": "the level above the valence band, in eV", "methods_and_checks": ["DFT, in supercells of 120 to 224 sites, with the screened hybrid HSE06, r²SCAN with 1/ε∞ of exact exchange (DD-r²SCAN), the middle-range hybrid HISS and plain r²SCAN. Each has its own band edges and its own curves, along the line between the two charges' minima. A small v is a vacancy. HSE06's levels passed their lab check, missing 55 measured ones, mostly in Si, Ge and GaN, by 0.13 eV on average (10% of the gap), while HISS's and r²SCAN's failed it. HSE06's differences within a host missed by 0.14 eV, nearly their own mean size, its only three in oxides were about 0.4 eV too shallow, and no gate oxide or silicon nitride was checked."], "members": [{"member": "Cu_Ti", "note": "Its own record has further notes.", "HSE06": 2.88, "DD-r²SCAN": 2.91, "HISS": 3.6, "r²SCAN": 1.74}, {"member": "Tc_Ti", "note": "Its own record has further notes.", "HSE06": 3.06, "DD-r²SCAN": 3.08, "HISS": 3.32}, {"member": "Ag_Ti", "note": "Its own record has further notes.", "HSE06": 1.81, "DD-r²SCAN": 1.87, "HISS": 2.41}, {"member": "Au_Ti", "note": "Its own record has further notes. ", "HSE06": 2.52, "DD-r²SCAN": 2.56, "HISS": 3.27, "r²SCAN": 1.69}]}, {"quantity": "the mean of the two charges' relaxation energies, in eV", "methods_and_checks": ["DFT, in supercells of 120 to 224 sites, with the screened hybrid HSE06, r²SCAN with 1/ε∞ of exact exchange (DD-r²SCAN), the middle-range hybrid HISS and plain r²SCAN. Each has its own band edges and its own curves, along the line between the two charges' minima. A small v is a vacancy. These missed their lab check: 20 in HSE06, mostly in GaN, were too large by 0.17 eV on average (53% of their mean), as an offset and not a factor, though changes within a host were good to 28%."], "members": [{"member": "Cu_Ti", "note": "Its own record has further notes.", "HSE06": 0.74, "DD-r²SCAN": 0.69, "HISS": 0.85, "r²SCAN": 0.61}, {"member": "Tc_Ti", "note": "Its own record has further notes. HSE06's, DD-r²SCAN's and HISS's rest on an extended curve. In HISS Tc_Ti(-2) changes its electronic state on the way to the valence band, probably as its remaining electron hops to the carrier's atom.", "HSE06": 0.85, "DD-r²SCAN": 0.72, "HISS": 1.09}, {"member": "Ag_Ti", "note": "Its own record has further notes.", "HSE06": 0.82, "DD-r²SCAN": 0.77, "HISS": 0.94, "r²SCAN": 0.64}, {"member": "Au_Ti", "note": "Its own record has further notes. ", "HSE06": 0.72, "DD-r²SCAN": 0.67, "HISS": 0.83, "r²SCAN": 0.56}], "agreement": {"margin": 0.03, "all methods": {"on_each_member's_sign": {"agree": 4, "disagree": 0}, "on_each_pair's_order": {"agree": 2, "disagree": 1, "too_close_to_tell": 3}}, "DD-r²SCAN against HSE06": {"on_each_member's_sign": {"agree": 4, "disagree": 0}, "on_each_pair's_order": {"agree": 3, "disagree": 0, "too_close_to_tell": 3}, "mean_difference": -0.07, "mean_absolute_difference_as_percent_of_the_mean_size": 8.9, "mean_absolute_difference_in_changes_between_members_as_percent_of_their_mean_size": 51.1}, "HISS against HSE06": {"on_each_member's_sign": {"agree": 4, "disagree": 0}, "on_each_pair's_order": {"agree": 4, "disagree": 0, "too_close_to_tell": 2}, "mean_difference": 0.145, "mean_absolute_difference_as_percent_of_the_mean_size": 18.5, "mean_absolute_difference_in_changes_between_members_as_percent_of_their_mean_size": 85.1}, "r²SCAN against HSE06": {"on_each_member's_sign": {"agree": 3, "disagree": 0}, "on_each_pair's_order": {"agree": 1, "disagree": 0, "too_close_to_tell": 2}, "mean_difference": -0.157, "mean_absolute_difference_as_percent_of_the_mean_size": 20.6, "mean_absolute_difference_in_changes_between_members_as_percent_of_their_mean_size": 50.0}}}, {"quantity": "the classical barrier to capturing an electron, in eV, where the level is in the gap and the curves give one under 2.5", "methods_and_checks": ["DFT, in supercells of 120 to 224 sites, with the screened hybrid HSE06, r²SCAN with 1/ε∞ of exact exchange (DD-r²SCAN), the middle-range hybrid HISS and plain r²SCAN. Each has its own band edges and its own curves, along the line between the two charges' minima. A small v is a vacancy. These missed their lab check: half of 16 in HSE06 were 0.12 to 2.3 eV where the measured activation energy is under 0.09, so a high one doesn't show that the real capture is slow."], "members": [{"member": "Cu_Ti", "note": "Its own record has further notes.", "HSE06": 0.01, "DD-r²SCAN": 0.0, "HISS": 0.03, "r²SCAN": 0.01}, {"member": "Tc_Ti", "note": "Its own record has further notes. HSE06's, DD-r²SCAN's and HISS's rest on an extended curve.", "HSE06": 0.06, "DD-r²SCAN": 0.02, "HISS": 0.01}, {"member": "Ag_Ti", "note": "Its own record has further notes.", "HSE06": 0.21, "DD-r²SCAN": 0.25, "HISS": 0.19, "r²SCAN": 0.08}, {"member": "Au_Ti", "note": "Its own record has further notes. ", "HSE06": 0.02, "DD-r²SCAN": 0.04, "HISS": 0.0, "r²SCAN": 0.0}], "agreement": {"margin": 0.03, "all methods": {"on_each_member's_sign": {"agree": 1, "disagree": 0, "too_close_to_tell": 3}, "on_each_pair's_order": {"agree": 3, "disagree": 0, "too_close_to_tell": 3}}, "DD-r²SCAN against HSE06": {"on_each_member's_sign": {"agree": 1, "disagree": 0, "too_close_to_tell": 3}, "on_each_pair's_order": {"agree": 3, "disagree": 0, "too_close_to_tell": 3}, "mean_difference": 0.0025, "mean_absolute_difference_as_percent_of_the_mean_size": 36.7, "mean_absolute_difference_in_changes_between_members_as_percent_of_their_mean_size": 42.2}, "HISS against HSE06": {"on_each_member's_sign": {"agree": 1, "disagree": 0, "too_close_to_tell": 3}, "on_each_pair's_order": {"agree": 3, "disagree": 0, "too_close_to_tell": 3}, "mean_difference": -0.0175, "mean_absolute_difference_as_percent_of_the_mean_size": 36.7, "mean_absolute_difference_in_changes_between_members_as_percent_of_their_mean_size": 32.8}, "r²SCAN against HSE06": {"on_each_member's_sign": {"agree": 1, "disagree": 0, "too_close_to_tell": 2}, "on_each_pair's_order": {"agree": 2, "disagree": 0, "too_close_to_tell": 1}, "mean_difference": -0.05, "mean_absolute_difference_as_percent_of_the_mean_size": 62.5, "mean_absolute_difference_in_changes_between_members_as_percent_of_their_mean_size": 65.0}}}, {"quantity": "the classical barrier to capturing a hole, in eV, where the level is in the gap and the curves give one under 2.5", "methods_and_checks": ["DFT, in supercells of 120 to 224 sites, with the screened hybrid HSE06, r²SCAN with 1/ε∞ of exact exchange (DD-r²SCAN), the middle-range hybrid HISS and plain r²SCAN. Each has its own band edges and its own curves, along the line between the two charges' minima. A small v is a vacancy. These missed their lab check: half of 16 in HSE06 were 0.12 to 2.3 eV where the measured activation energy is under 0.09, so a high one doesn't show that the real capture is slow."], "members": [{"member": "Cu_Ti", "note": "Its own record has further notes. HSE06's, DD-r²SCAN's, HISS's and r²SCAN's rest on an extended curve."}, {"member": "Tc_Ti", "note": "Its own record has further notes. HSE06's, DD-r²SCAN's and HISS's rest on an extended curve. In HISS Tc_Ti(-2) changes its electronic state on the way to the valence band, probably as its remaining electron hops to the carrier's atom."}, {"member": "Ag_Ti", "note": "Its own record has further notes. HSE06's, DD-r²SCAN's, HISS's and r²SCAN's rest on an extended curve."}, {"member": "Au_Ti", "note": "Its own record has further notes. HSE06's rests on an extended curve."}]}]}